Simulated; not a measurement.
{"formula": "BiAsTeSe2", "space_group": "R3m", "property": "phonon spectrum", "method": {"name": "harmonic phonons by finite displacements in r²SCAN+rVV10", "program": "The DFT code for the forces and phonopy 4.13 for the interpolation, with our own scripts for the force constants and sums", "known_error": "In our tests of r²SCAN on insulators without moments, the highest optical frequency at Γ, without any longitudinal shift, was typically 1.3% from the measured one (91 crystals) and the entropy at 298 K 1.2% (62), with nine in ten within about 6 and 4%, but one soft polar mode was 30% too low."}, "notes": ["The force constants are from frozen waves at 4 distinct wavevectors, on a superlattice that is at least 8 Å across.", "The LO–TO splitting is from Born charges and ε∞ found by perturbation theory with r²SCAN.", "The optical frequencies at Γ are without the shift of the longitudinal modes.", "The sums over the modes are given whether or not the crystal survives to each temperature, and leave out anharmonicity and thermal expansion.", "An instability between the calculated wavevectors could be missed, as could a weak one to a uniform strain.", "The Debye temperature is that of a Debye spectrum with the same mean frequency, and can lie far from the usual one, which rests on the sound waves.", "The dispersion's lines are in the reciprocal axes of the conventional cell, and run from Γ up to the wave that doubles the primitive cell. A point with * is interpolated, which is least sure for the lowest branches, and can make a real mode imaginary. At ζ = 0 the longitudinal modes have their shift for that direction. On a superlattice under 10 Å across, a low mode with * can be off by half or more, as one was in our test of HfVGe. Here the interpolation may well make the lowest modes too soft.", "Wavevectors q are in the reciprocal axes of the conventional cell.", "The vibrations are calculated without spin–orbit coupling, which can shift them with such heavy atoms.", "The remaining notes are on the crystal's structure and ground state.", "The ground state's two gaps alone don't show whether spin–orbit coupling has inverted the bands.", "Without spin–orbit coupling, the gap in r²SCAN+rVV10 of a compound of Pb, Bi or Po can be far wider than the real one, as it is in PbTe and Bi₂Te₃.", "With spin–orbit coupling a gap in r²SCAN+rVV10 is usually too narrow, unless the bands are inverted, so it needn't be nearer the real one than the gap without."], "caution": "Some of these results are doubtful; see the notes after them.", "values": {"has_imaginary_modes": false, "highest_frequency_cm-1": 214, "optical_frequencies_at_gamma_cm-1": [44, 44, 71, 71, 77, 133, 133, 138, 138, 146, 176, 210], "highest_longitudinal_frequency_at_gamma_cm-1": 212, "frequencies_at_zone_boundary_cm-1": {"q = (0, 0, 3/2)": [16, 16, 29, 43, 43, 71, 89, 89, 133, 133, 135, 135, 156, 188, 214], "q = (1/2, 0, 1/2)": [39, 51, 65, 66, 76, 77, 89, 94, 122, 123, 131, 133, 146, 158, 186], "q = (0, 1/2, 1)": [40, 52, 63, 67, 79, 84, 86, 94, 118, 126, 132, 134, 146, 159, 186]}, "dispersion_cm-1": {"(ζ, 0, 0)": {"ζ = 0": [0, 0, 0, 44, 46, 71, 77, 132, 133, 137, 138, 146, 169, 176, 210], "ζ = 3/8*": [40, 51, 56, 61, 78, 90, 92, 106, 118, 122, 130, 138, 148, 160, 187], "ζ = 3/4*": [41, 47, 54, 55, 70, 82, 102, 119, 121, 126, 127, 150, 160, 172, 189], "ζ = 9/8*": [25, 32, 43, 46, 56, 68, 90, 130, 131, 132, 135, 145, 159, 182, 203], "ζ = 3/2": [40, 52, 63, 67, 79, 84, 86, 94, 118, 126, 132, 134, 146, 159, 186]}, "(ζ, ζ, 0)": {"ζ = 0": [0, 0, 0, 44, 46, 71, 77, 132, 133, 137, 138, 146, 169, 176, 210], "ζ = 1/6*": [39, 50, 55, 62, 73, 82, 102, 116, 120, 123, 126, 146, 162, 170, 177], "ζ = 1/4*": [43, 54, 62, 69, 79, 90, 105, 110, 116, 121, 128, 136, 142, 158, 165], "ζ = 1/3*": [42, 58, 65, 67, 86, 99, 110, 114, 117, 122, 129, 130, 133, 152, 153], "ζ = 1/2": [40, 52, 63, 67, 79, 84, 86, 94, 118, 126, 132, 134, 146, 159, 186]}, "(0, 0, ζ)": {"ζ = 0": [0, 0, 0, 44, 44, 71, 71, 78, 133, 133, 138, 138, 155, 186, 212], "ζ = 3/8*": [7, 7, 10, 44, 44, 74, 74, 77, 134, 134, 137, 137, 155, 186, 212], "ζ = 3/4*": [12, 12, 19, 43, 43, 75, 80, 80, 134, 134, 136, 136, 156, 187, 213], "ζ = 9/8*": [15, 15, 26, 43, 43, 72, 86, 86, 134, 134, 135, 135, 156, 187, 213], "ζ = 3/2": [16, 16, 29, 43, 43, 71, 89, 89, 133, 133, 135, 135, 156, 188, 214]}}, "density_of_states": {"bin_width_cm-1": 20, "percent_of_modes": [0, 3, 17, 14, 11, 11, 22, 11, 7, 4, 0]}, "mean_frequency_cm-1": 106, "mean_frequency_by_element_cm-1": {"Bi": 76, "As": 114, "Te": 97, "Se": 121}, "debye_temperature_of_the_mean_frequency_K": 203, "widest_gap_cm-1": 0, "zero_point_energy_meV_per_atom": 19.7, "vibrational_free_energy_meV_per_atom": {"50 K": 18, "100 K": 11, "200 K": -18, "298 K": -59, "600 K": -228, "1000 K": -513}, "vibrational_entropy_J_per_K_mol_atoms": {"50 K": 7.9, "100 K": 19.6, "200 K": 35.0, "298 K": 44.6, "600 K": 61.8, "1000 K": 74.5}, "isochoric_heat_capacity_J_per_K_mol_atoms": {"50 K": 12.8, "100 K": 20.3, "200 K": 23.6, "298 K": 24.3, "600 K": 24.8, "1000 K": 24.9}, "isochoric_specific_heat_at_298_K_J_per_g_K": 0.214, "mean_on_site_force_constant_N_per_m": {"Bi": 91, "As": 69, "Te": 82, "Se": 73}, "rms_displacement_along_one_axis_at_298_K_Å": null, "rms_displacement_along_one_axis_at_0_K_Å": null, "rms_displacement_by_axis_at_298_K_Å": null}, "structure": {"cell": {"a": 4.049, "c": 29.335}, "sites": [["Bi", "3a", 0, 0, 0], ["As", "3a", 0, 0, 0.21], ["Te", "3a", 0, 0, 0.8235], ["Se", "3a", 0, 0, 0.3888], ["Se", "3a", 0, 0, 0.601]], "relaxed_in": "r²SCAN+rVV10", "starting_structure": "a calculated one, made by putting other elements into a structure from the Materials Project or the Crystallography Open Database and relaxing it with the learned potential PET-OMat"}, "ground_state": {"method": "r²SCAN+rVV10", "program": "dft", "energy_above_hull_meV_per_atom": 10, "magnetic_order": "none"}, "notes_on_the_results": {"notes": ["No mode is imaginary at the wavevectors that were calculated. Between them the interpolation dips to 4i cm⁻¹ in a few modes, which is probably its own error.", "The zone's boundary is listed only where a wave doubles the cell. The softest mode there has 39% of its kinetic energy on Bi, 21% on Te, 20% on Se and 20% on As, and moves the atoms mostly perpendicular to c. As moves furthest.", "The spectrum has no gap wider than 6 cm⁻¹.", "The displacements are unsettled and may be far off, and the sums at 50 to 200 K are less sure than the rest, since they rest on the longest waves, which the interpolation makes too soft."]}, "run_times": {"this_property": ["r²SCAN+rVV10 single point (5 atoms, 400 k-points): 17 s on 4 vCPUs (AMD EPYC).", "r²SCAN+rVV10 single point, 35 runs: from 11 s (5 atoms, 400 k-points) to 24 s (10 atoms, 200 k-points) on 16 vCPUs (AMD EPYC), summing to 11 min.", "r²SCAN DFPT permittivity and Born charges with their ground state (5 atoms, 338 k-points, further k-points of its own for the field's response): 35 s on 16 vCPUs (AMD EPYC).", "phonopy, phonon spectrum and thermal properties from given force constants (5 atoms): 1 s on 4 vCPUs (AMD EPYC).", "phonopy, phonon density of states from given force constants (5 atoms): 1 s on 4 vCPUs (AMD EPYC).", "phonopy, phonon dispersion from given force constants (5 atoms): 1 s on 4 vCPUs (AMD EPYC).", "Together these used 3.1 vCPU-hours."]}}